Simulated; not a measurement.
{"formula": "CaMg3Ta2N6", "space_group": "C2/m", "property": "relaxed structure and formation energy", "method": {"name": "r²SCAN", "program": "dft", "known_error": "On compounds other than oxides and halides in our tests, it missed measured formation enthalpies by 0.06 eV per atom and volumes by 1.6% on average. Its competing phases and elements may have used any of our builds. Put on one zero, their energies agreed within 0.13 meV per atom in nine of ten, but about one magnetic run in fifty ended in another state."}, "notes": ["A learned potential took the relaxation's first steps, and DFT finished it. No distortion of lower symmetry was looked for, except any that an order of spins or orbitals brings, so the crystal may be unstable against one.", "The values with spin–orbit coupling rest on a further run, with no atom moved. All the others leave it out.", "The hull is built from a list of measured and predicted phases of these elements, in the same method. Most of those were relaxed by a learned potential and then loosely by DFT, which in a few left the potential's cell as it was.", "In our tests the cohesive energies of 22 transition metals missed by 0.4 eV per atom on average, and a compound carries its elements' errors in proportion.", "A label such as Mg1 counts that element's sites, in the structure's order.", "The formation energy is relative to fcc Ca, hcp Mg, bcc Ta and N₂ molecules.", "Our list of phases has no other structure of this formula, so none was compared.", "The gap in r²SCAN is typically 20 to 30% too narrow, by our tests."], "values": {"formation_energy_eV_per_atom": -1.281, "energy_above_hull_meV_per_atom": 81, "cohesive_energy_eV_per_atom": 5.6, "band_gap_eV": 1.17, "gap_is_direct": false, "least_direct_gap_eV": 1.37, "density_g_per_cm3": 6.86, "volume_Å3_per_atom": 11.27, "magnetic_order": "none", "formation_energy_with_spin_orbit_eV_per_atom": -1.278, "band_gap_with_spin_orbit_eV": 1.17, "least_direct_gap_with_spin_orbit_eV": 1.37, "dimensions_of_bonding": 3, "is_polar": false, "nearest_neighbours_Å": {"Ta–N": 1.92, "Mg–N": 2.13, "Ca–N": 2.32}, "neighbours": {"Ca": "6 N (4 at 2.32 and 2 at 2.40 Å) [CaN₆ octahedron, angles 79 to 101°]", "Mg1": "6 N (4 at 2.13 and 2 at 2.39 Å) [MgN₆ octahedron, uneven bonds, angles 83 to 97°]", "Mg2": "6 N (5 at 2.14 to 2.31 and 1 at 2.69 Å) [MgN₆ octahedron, uneven bonds, angles 85 to 94°]", "Ta": "6 N (1 at 1.92, 4 at 2.14 and 1 at 2.36 Å), 6 Mg at 3.06 to 3.21 Å, 4 Ta (2 at 3.12 and 2 at 3.37 Å) and 2 Ca at 3.17 Å [TaN₆ octahedron, uneven bonds, angles 83 to 96°]", "N1": "2 Ta at 2.14 Å, 3 Mg (1 at 2.14 and 2 at 2.31 Å) and 1 Ca at 2.40 Å", "N2": "3 Ta (2 at 2.14 and 1 at 2.36 Å) and 3 Mg (2 at 2.26 and 1 at 2.39 Å)", "N3": "1 Ta at 1.92 Å, 3 Mg (2 at 2.13 and 1 at 2.69 Å) and 2 Ca at 2.32 Å"}, "shortest_distances_of_other_pairs_Å": {"Mg–Mg": 3.09, "Ca–Ca": 3.12, "Ca–Mg": 3.13}, "lowest_mixture_of_other_formulas": [{"formula": "Mg2TaN3", "space_group": "C2/m", "share_of_atoms": 0.75, "formation_energy_eV_per_atom": -1.323, "structure_is_by_analogy": true}, {"formula": "Ca2TaN3", "space_group": "Cmc2_1", "share_of_atoms": 0.25, "formation_energy_eV_per_atom": -1.48, "structure_is_by_analogy": true}], "energy_above_that_mixture_meV_per_atom": 81}, "structure": {"cell": {"a": 14.153, "b": 3.116, "c": 6.251, "beta": 101.04}, "sites": [["Ca", "2a", 0, 0, 0], ["Mg", "2c", 0, 0, 0.5], ["Mg", "4i", 0.3265, 0, 0.1623], ["Ta", "4i", 0.342, 0, 0.663], ["N", "4i", 0.1722, 0, 0.1103], ["N", "4i", 0.1721, 0, 0.5753], ["N", "4i", 0.4805, 0, 0.7207]], "relaxed_in": "r²SCAN", "before_relaxation": {"source": "a calculated one from the Alexandria database", "space_group": "C2/m", "cell": {"a": 14.283, "b": 3.135, "c": 6.287, "beta": 101.06}, "sites": [["Ca", "2a", 0, 0, 0], ["Mg", "2c", 0, 0, 0.5], ["Mg", "4i", 0.3262, 0, 0.1621], ["Ta", "4i", 0.3419, 0, 0.6627], ["N", "4i", 0.1721, 0, 0.11], ["N", "4i", 0.1723, 0, 0.5755], ["N", "4i", 0.4805, 0, 0.7207]]}}, "notes_on_the_results": {"notes": ["Through its 6 N, Ca shares edges with 2 Ca, 6 Mg and 4 Ta, and corners with 6 Mg. Through its 6 N, Mg1 shares edges with 2 Ca, 6 Mg and 4 Ta, and corners with 4 Ca and 2 Ta. Through its 6 N, Mg2 shares edges with 2 Ca, 6 Mg and 4 Ta, and corners with 1 Ca and 5 Ta. Through its 6 N, Ta shares edges with 2 Ca, 6 Mg and 4 Ta, and corners with 6 Mg.", "No moments survive from a start with parallel spins.", "The band gap is indirect, from Γ to the zone-boundary point k = (1, 0, 0). The least direct gap lies at Γ. Here k is in the reciprocal axes of the conventional cell."]}, "run_times": {"relaxation_and_ground_state": ["The learned potential PET-MAD, first guess at the structure, which DFT may not use (12 atoms): 15 s on 4 vCPUs (AMD EPYC).", "r²SCAN single point, 3 runs (12 atoms): from 8 s (60 k-points) to 15 s (288 k-points) on 4 vCPUs (AMD EPYC), summing to 35 s.", "r²SCAN relaxation (12 atoms, 80 k-points, 8 steps): 18 s on 4 vCPUs (AMD EPYC).", "r²SCAN single point with band energies (12 atoms, 80 k-points, bands at 156 k-points): 8 s on 16 vCPUs (AMD EPYC).", "r²SCAN single point with band energies, 2 runs (12 atoms, 80 k-points): 9 s (bands at 23 k-points) and 10 s (bands at 11 k-points) on 4 vCPUs (AMD EPYC).", "r²SCAN+SOC single point with band energies (12 atoms, 60 k-points, bands at 11 k-points): 8 s on 16 vCPUs (AMD EPYC).", "Together these used 10 vCPU-minutes."]}}